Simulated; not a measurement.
{"formula": "OsAl", "space_group": "Pm-3m", "property": "plasma frequency and Fermi velocity", "method": {"name": "r²SCAN", "program": "The DFT code and BoltzTraP2 26.3.1", "known_error": "In our tests on 28 metals, its plasma frequencies missed the measured ones by 13% in the median and were mostly too high, most of all in the magnets Fe and FeSn, at 1.7 and 2.6 times the measured."}, "notes": ["BoltzTraP2 interpolated the bands from 280 irreducible k-points. The sums over the Fermi surface are at 300 K, without spin–orbit coupling. The plasma frequency is Drude's, unscreened. All electrons are taken to have one mean free path λ, which isn't calculated. Correlations that make electrons heavier are left out."], "structure": {"cell": {"a": 2.997}, "sites": [["Os", "1a", 0, 0, 0], ["Al", "1b", 0.5, 0.5, 0.5]], "relaxed_in": "r²SCAN", "starting_structure": "a calculated one from the Materials Project"}, "values": {"plasma_frequency_eV": 8.6, "rms_fermi_velocity_1e5_m_per_s": 7.81, "resistivity_times_mean_free_path_1e-16_ohm_m2": 5.58}, "ground_state": {"method": "r²SCAN", "program": "dft", "energy_above_hull_meV_per_atom": 30, "magnetic_order": "none"}, "notes_on_the_results": {"notes": ["On their own k-mesh, these sums have 0.62 states per eV and atom at the Fermi level."]}, "run_times": {"this_property": ["r²SCAN single point with band energies, 3 runs (2 atoms, 1,458 k-points): from 5 s (bands at 110 k-points) to 7 s (bands at 280 k-points) on 4 vCPUs (AMD EPYC), summing to 17 s.", "BoltzTraP2, band interpolation and Boltzmann transport, 2 runs (2 atoms, 3 bands): 7 s (110 irreducible k-points) and 7 s (280 irreducible k-points) on 4 vCPUs (Intel Xeon).", "Together these used 2.1 vCPU-minutes."]}}